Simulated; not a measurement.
{"film": "amorphous InGaZnO₄ (cooled at 3 K/ps)", "defect": "an oxygen vacancy", "method": "Plane-wave PAW DFT in VASP 6.6.1, with the potentials In_d, Ga_d_GW, Zn, O and H, at 450 eV, in a periodic amorphous cell of about 72 metal atoms, made self-consistent at the one k-point (¼, ¼, ¼). Each run begins with a rough one in PBEsol, which in a charged cell gives a BRMIX warning, as it starts from neutral atoms. Every run is a single point at a structure that r²SCAN relaxed in our DFT code, in a cell that a learned potential had quenched. A defect's structure is a minimum from a search about one site. It needn't be the lowest there, nor its charge the stable one. The cell has one defect for about 100 O, and a uniform background cancels any charge. Its O are matched to the perfect film's by the least movement, which also names any vacant site, and a distance from the defect is from the nearest of that site and its H. r²SCAN and LAK are meta-GGAs, and HSE06 is a screened hybrid. A quadrupole coupling, as NMR sees it, is C_Q = eQV_zz/h, where V_zz is the largest principal value in size of the electric field gradient at the nucleus, with the atoms at rest and no spin. η is that tensor's asymmetry, from 0 to 1, and near 1 the sign of C_Q means little. Q is 2.85783 for ²H, −25.58 for ¹⁷O, 772 for ¹¹⁵In, 107 for ⁷¹Ga and 122 for ⁶⁷Zn, in mb (Pyykkö, Mol. Phys. 116, 1328, 2018), the last good to 8%. The cores are frozen, so their polarisation is left out. The atoms described are any H, any hydroxyl's O, the nearest metal to any H on metal and, where electrons are trapped, the nearby metal or pair of metals whose spheres gain most s electrons in r²SCAN. Beside an H, those must also match the metals that hold the electrons in our DFT code. If that leaves no O or no metal, the most changed one is added, which is that within 4 Å whose 1s level the defect moves most, up or down. In, Ga and Zn count as bonded to O within 2.65, 2.35 and 2.5 Å, and to H within 2.45, 2.2 and 2.25, and H to O within 1.3.", "film's_making": "The film is modelled by 8 cubic, periodic and stoichiometric cells of 168 atoms, with no surface and no hydrogen of their own. A learned potential cooled each from a melt, at 3 K/ps from 1,900 to 700 K, at no pressure. r²SCAN relaxed the cells to zero pressure, though a cube keeps a shear stress of about 1 GPa, and aged them: it put a vacancy (neutral, and +2) or a proton at each O, or a hydride beside each metal atom, relaxed, undid that and relaxed again, and kept any form that was over 0.04 eV lower with no O–O or metal–metal bond. A wider search can still find lower ones. A sputtered or ALD film isn't made so, and its structure may differ.", "known_errors": "Against PySCF's r²SCAN with all electrons in 11 small molecules, the gradients at In, Ga and Zn were on average 10 to 12% too small with the usual potentials, and 2 to 4% with semicore ones, which free the next s and p shells. With either they were about 4% too small at O, and 3% too large at H. In four cells of amorphous InGaZnO₄, semicore potentials raised In's by 10%, Ga's by 9% and Zn's by 4%. No value here is corrected for that. In five defects' cells with the usual potentials, a cutoff of 600 eV or four k-points moved an element's in r²SCAN by under 1% on average. No larger cell was tried, and no second code has repeated a film.", "lab_check": "Against seven measured couplings of Zn, Ga and O in crystalline oxides and hydroxides, r²SCAN's median miss was 20%, which misses our bar of 15%, LAK's 20% and HSE06's 18%. r²SCAN's were 20 to 26% too small at three Ga, 43% at the one Zn, and up to 17% too large at three O. With semicore potentials, which we tried afterwards, its median miss was 18%. We found none at In or H, or in a film.", "series": "Quadrupole couplings: oxygen vacancies in amorphous InGaZnO₄ (cooled at 3 K/ps)", "cell": {"name": "cell 8, site 93", "atoms_with_no_defect": "In24 Ga24 Zn24 O96", "side_Å": 12.8, "film's_density_g/cm³": 5.88}, "charge": "+2", "metals_about_the_vacant_site_in_the_perfect_film": "In2GaZn", "atoms_within_4_Å_of_the_defect_or_described_below,_by_their_numbers_in_this_cell,_xyz_in_Å": "the vacant site: 0.00 0.00 0.00; In 15: -1.99 -0.61 0.90; O 122: -1.59 -1.40 -0.93; O 161: 1.23 -1.96 0.20; Zn 61: -0.14 2.39 0.17; In 5: 0.24 -1.40 -1.94; Ga 41: 1.77 -1.11 1.70; O 144: 2.49 0.58 1.21; O 106: -1.50 0.90 2.39; O 123: 2.14 -0.38 -2.02; O 153: 1.54 2.70 -0.84; Zn 51: 1.68 1.45 -2.36; O 163: 0.88 2.63 1.69; O 82: -1.71 2.73 -0.65; O 107: -0.15 1.51 -2.93; O 139: 0.77 -1.41 3.14; Ga 40: 2.68 2.37 0.68; O 87: -2.06 -1.92 2.46; O 114: -3.66 0.55 0.59; Ga 45: -1.55 2.58 -2.55", "about_this_form": ["A wider search in r²SCAN has since found a lower form at this site and charge."], "nuclei": [{"nucleus": "¹⁷O of atom 122", "is": "the most changed O within 4 Å", "neighbours_(and_how_many_O_each_metal_has)": "Zn at 1.99 Å (4 O), In at 2.04 Å (4 O), In at 2.10 Å (5 O)", "from_the_defect_Å": 2.31, "in_the_perfect_film": "Zn at 1.88 Å (4 O), In at 2.09 Å (5 O), In at 2.09 Å (6 O)", "moved_from_there_Å": 0.33, "in_the_perfect_film_in_r²SCAN": {"C_Q_MHz": 5.16, "η": 0.52}, "C_Q_MHz": {"r²SCAN": 6.91, "LAK": 6.43, "HSE06": 7.18}, "η": {"r²SCAN": 0.2, "LAK": 0.18, "HSE06": 0.24}}, {"nucleus": "⁶⁷Zn of atom 61", "is": "the most changed metal within 4 Å", "neighbours": "O at 1.80, 1.85 and 1.99 Å; nearest metal Zn at 2.85 Å", "from_the_defect_Å": 2.4, "in_the_perfect_film": "O at 1.88, 1.94, 1.96 and 2.01 Å; nearest metal Zn at 2.89 Å", "moved_from_there_Å": 0.41, "in_the_perfect_film_in_r²SCAN": {"C_Q_MHz": 21.4, "η": 0.89}, "C_Q_MHz": {"r²SCAN": 51.9, "LAK": 52.4, "HSE06": 52.9}, "η": {"r²SCAN": 0.88, "LAK": 0.85, "HSE06": 0.94}}], "other_atoms_within_4_Å": {"columns": "the atom (and its neighbours), its distance from the defect in Å, C_Q in MHz in the perfect film in r²SCAN, the same here in r²SCAN, LAK and HSE06, and η here in r²SCAN", "rows": ["In 15 (4 O, was 5 O) 2.27 151 373 366 397 0.34", "O 161 (InGa2) 2.32 4.45 5.54 5.19 5.78 0.28", "In 5 (5 O, was 6 O) 2.40 -244 -142 -140 -150 0.55", "Ga 41 (4 O) 2.69 16.2 33.6 33.7 34.7 0.51", "O 144 (InGa2Zn) 2.82 -2.03 -3.55 -3.39 -3.65 0.55", "O 106 (In2Zn2) 2.96 -1.79 -2.74 -2.67 -2.80 0.54", "O 123 (InGaZn) 2.97 5.49 5.15 4.86 5.33 0.74", "O 153 (Ga2Zn2) 3.22 2.84 1.88 1.86 1.90 0.87", "Zn 51 (4 O) 3.24 16.4 14.7 14.9 15.1 0.20", "O 163 (InGaZn2) 3.25 2.34 1.28 1.18 1.31 0.73", "O 82 (GaZn3) 3.28 2.43 2.82 2.61 2.94 0.48", "O 107 (GaZn2, was InGaZn2) 3.30 -4.30 -5.18 -4.88 -5.39 0.57", "O 139 (In2Ga, was InGa) 3.52 -4.27 5.76 5.45 5.98 0.56", "Ga 40 (5 O) 3.64 12.6 -11.1 -11.2 -11.4 0.97", "O 87 (In2GaZn) 3.74 3.89 4.03 3.78 4.18 0.32", "O 114 (InGaZn) 3.75 2.99 2.90 2.72 -3.07 0.96", "Ga 45 (4 O) 3.95 -18.9 -22.0 -22.2 -23.1 0.70"]}, "run_times": ["r²SCAN ground state, with core levels and field gradients, in VASP, 2 runs (167 to 168 atoms): 485 to 799 s each on 16 vCPUs (AMD EPYC).", "LAK ground state, with core levels and field gradients, in VASP (167 atoms): 907 s on 16 vCPUs (AMD EPYC).", "HSE06 ground state, with core levels and field gradients, in VASP (167 atoms): 3,050 s on 16 vCPUs (AMD EPYC)."]}